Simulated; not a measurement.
{"formula": "RbAcTe4", "space_group": "P4/nbm", "property": "Bader charges", "method": {"name": "r²SCAN+rVV10, with Bader's analysis of the density", "program": "our DFT code", "known_error": "In our tests on over 100 crystals, our DFT code's and VASP's mean charges of an element differed by 0.01 e in the median, and by about 0.3 e at most, in perchlorates, where our DFT code's match a calculation with all the electrons."}, "notes": ["A Bader charge is not an oxidation state: in a salt it's usually smaller, and in an alloy it also counts how the atoms share the space.", "Our own script averages the atoms' charges, and gives any maximum of the density on a bond between two like atoms of a non-metal or metalloid to those atoms.", "The values leave out spin–orbit coupling.", "The remaining notes are on the crystal's structure and ground state.", "Without spin–orbit coupling, a narrow gap in r²SCAN+rVV10 of a compound of Sb, Te, Hg or Tl can be too wide as well as too narrow."], "structure": {"origin_choice": 2, "cell": {"a": 7.121, "c": 9.195}, "sites": [["Rb", "2a", 0.25, 0.25, 0], ["Ac", "2b", 0.25, 0.25, 0.5], ["Te", "8m", 0.1114, 0.8886, 0.2792]], "relaxed_in": "r²SCAN+rVV10", "starting_structure": "a calculated one from the Alexandria database"}, "values": {"mean_charges_e": {"Rb": 0.79, "Ac": 1.87, "Te": -0.67}, "mean_basin_volumes_Å3": {"Rb": 29.9, "Ac": 26.5, "Te": 44.2}}, "ground_state": {"method": "r²SCAN+rVV10", "program": "our DFT code", "energy_above_hull_meV_per_atom": 11, "magnetic_order": "none"}, "run_times": {"this_property": ["Our DFT code, r²SCAN+rVV10 single point with Bader charges (12 atoms, 96 k-points): 46 s on 4 vCPUs (Intel Xeon)."]}}